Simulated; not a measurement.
{"formula": "Lu5Ir3", "space_group": "P6_3/mcm", "property": "plasma frequency and Fermi velocity", "method": {"name": "r²SCAN", "program": "The DFT code and BoltzTraP2 26.3.1", "known_error": "In our tests on 28 metals, its plasma frequencies missed the measured ones by 13% in the median and were mostly too high, most of all in the magnets Fe and FeSn, at 1.7 and 2.6 times the measured."}, "notes": ["BoltzTraP2 interpolated the bands from 896 irreducible k-points. The sums over the Fermi surface are at 300 K, without spin–orbit coupling. The plasma frequency is Drude's, unscreened. All electrons are taken to have one mean free path λ, which isn't calculated. Correlations that make electrons heavier are left out.", "The remaining notes are on the crystal's structure and ground state.", "A real form can lie above another if it is made at high pressure or temperature. DFT can also misrank two forms, as r²SCAN puts rutile above anatase, and hcp Co above bcc."], "caution": "The crystal's structure or ground state is in some doubt; see the notes after the results.", "structure": {"cell": {"a": 8.149, "c": 6.002}, "sites": [["Lu", "4d", "1/3", "2/3", 0], ["Lu", "6g", 0.2633, 0, 0.25], ["Ir", "6g", 0.6123, 0, 0.25]], "relaxed_in": "r²SCAN", "starting_structure": "a calculated one from the Materials Project"}, "values": {"plasma_frequency_eV": 2.51, "rms_fermi_velocity_1e5_m_per_s": 3.45, "resistivity_times_mean_free_path_1e-16_ohm_m2": 29.5, "lowest_plasma_frequency_eV": 2.5, "highest_plasma_frequency_eV": 2.51, "resistivity_times_mean_free_path_along_best_axis_1e-16_ohm_m2": 28.0, "resistivity_times_mean_free_path_along_worst_axis_1e-16_ohm_m2": 30.3}, "ground_state": {"method": "r²SCAN", "program": "dft", "energy_above_hull_meV_per_atom": 39, "magnetic_order": "none"}, "notes_on_the_results": {"notes": ["The plasma frequency is 2.51 eV in the ab plane and 2.50 along c, with a root mean square of 2.51. On their own k-mesh, these sums have 0.44 states per eV and atom at the Fermi level.", "The resistivity times λ is 30.3 × 10⁻¹⁶ Ω m² in the ab plane and 28.0 along c, with a harmonic mean of 29.5.", "The remaining notes are on the crystal's structure and ground state.", "The crystal lies 39 meV per atom above another structure of this formula, one built by analogy with a form of Tm₅Ir₃, in space group P4/ncc."]}, "run_times": {"this_property": ["r²SCAN single point with band energies, 11 runs (16 atoms, 175 k-points): from 14 s (bands at 35 k-points) to 99 s (bands at 320 k-points) on 16 vCPUs, summing to 9.0 min.", "BoltzTraP2, band interpolation and Boltzmann transport, 5 runs (16 atoms, 8 bands): from 3 s (35 irreducible k-points) to 9 s (896 irreducible k-points) on 4 vCPUs, summing to 23 s.", "Together these used 2.4 vCPU-hours."]}}